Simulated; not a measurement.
{"formula": "PdAu14As", "space_group": "Amm2", "property": "electric field gradients and quadrupole couplings", "method": {"name": "r²SCAN", "program": "dft", "known_error": "In our tests on 74 crystals, 83 quadrupole couplings of various elements lay typically 10% from the measured ones, and within 25% four times in five, though small ones can be far off."}, "notes": ["Spin–orbit coupling is left out, which can move the gradients at and beside Au. In our tests it moved some heavy elements' by next to nothing, and Bi's in Bi₂Se₃ by over half."], "caution": "Some of these results are doubtful; see the notes after them.", "structure": {"cell": {"a": 9.607, "b": 5.719, "c": 10.162}, "sites": [["Pd", "2a", 0, 0, 0], ["Au", "2b", 0.5, 0, 0.1686], ["Au", "2b", 0.5, 0, 0.6698], ["Au", "4c", 0.2453, 0, 0.8358], ["Au", "4c", 0.2505, 0, 0.3346], ["Au", "4d", 0, 0.248, 0.2503], ["Au", "4e", 0.5, 0.2498, 0.919], ["Au", "8f", 0.2482, 0.249, 0.0845], ["As", "2a", 0, 0, 0.5024]], "relaxed_in": "r²SCAN", "starting_structure": "a calculated one from the Alexandria database"}, "values": {"sites": null}, "ground_state": {"method": "r²SCAN", "program": "dft", "energy_above_hull_meV_per_atom": 74, "magnetic_order": "none"}, "notes_on_the_results": {"notes": ["The gradients are for atoms at rest. Vzz is the tensor's principal value of largest size, in 10²¹ V/m², and η its asymmetry. C_Q is the size of eQVzz/h, for ¹⁹⁷Au, which has spin 3/2 and Q = +547 mb (Stone, IAEA, INDC(NDS)-0833, 2021). A site's number counts its element's sites in the structure's order. None is given as a value, since a gradient at Au didn't settle.", "The gradient at Au1 didn't settle, since its Vzz of about +1.09 changes by 0.44 on a coarser mesh of k-points.", "At Au2, Vzz = +2.11 along a and η = 0.61, so ¹⁹⁷Au has C_Q = 27.8 MHz and its NQR line at 14.8 MHz. A coarser mesh of k-points changes it by 24%.", "The gradient at Au3 didn't settle, since its Vzz of about −0.45 changes by 0.18 on a coarser mesh of k-points.", "At Au4, Vzz = +4.93 along its bonds to As and Au and η = 0.39, so ¹⁹⁷Au has C_Q = 65.2 MHz and its NQR line at 33.4 MHz. A coarser mesh of k-points changes it by 5%.", "At Au5, Vzz = +8.27 towards a neighbouring As and η = 0.89, so ¹⁹⁷Au has C_Q = 109 MHz and its NQR line at 61.5 MHz.", "The gradient at Au6 didn't settle, since its Vzz of about +1.25 changes by 0.58 on a coarser mesh of k-points.", "At Au7, Vzz = +4.48 along its bonds to As and Au and η = 0.73, so ¹⁹⁷Au has C_Q = 59.3 MHz and its NQR line at 32.2 MHz. A coarser mesh of k-points changes it by 6%.", "By Löwdin's projections, Au4's d orbitals hold 9.76 electrons, and dxy + dx²−y² − (dxz + dyz)/2 − dz² is +0.01, with z along the axis of Vzz; Au5's d orbitals hold 9.75 electrons, and dxy + dx²−y² − (dxz + dyz)/2 − dz² is +0.03, with z along the axis of Vzz; Au7's d orbitals hold 9.76 electrons, and dxy + dx²−y² − (dxz + dyz)/2 − dz² is +0.02, with z along the axis of Vzz. These counts move charge from anions to cations, so they compare only between sites with like neighbours, and to about 0.03 electron. A positive imbalance makes Vzz more positive, but uneven p orbitals, which aren't counted, often outweigh it.", "Vzz at other sites: Pd +4.79, As −4.08. Vzz at Pd is unsure, since it's what is left of large parts that cancel, on which our codes have disagreed.", "At another element's site that isn't called unsure, a coarser mesh of k-points may change the gradient by up to a quarter, or by 0.04 × 10²¹ V/m² where it is small."]}, "run_times": {"this_property": ["r²SCAN single point with electric field gradients, 2 runs (16 atoms, 800 eV cutoff): 70 s (375 k-points) and 3.8 min (847 k-points) on 16 vCPUs (Intel Xeon).", "r²SCAN single point (16 atoms, 768 k-points): 2.0 min on 16 vCPUs (Intel Xeon).", "Together these used 1.9 vCPU-hours."]}}